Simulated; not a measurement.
{"formula": "SrAu2S2", "space_group": "I4_1/amd", "property": "large polarons", "method": {"name": "r²SCAN+rVV10, by Fröhlich's model and Feynman's solution of it, from the band masses, the Born charges and the vibrations at Γ, with the response to a field in r²SCAN", "program": "dft", "known_error": "In our tests on six simple semiconductors and halides, the electrons' coupling lay within 20% of the value that follows from measurements in five (listed by Devreese, arXiv:cond-mat/0004497) and was half of it in CuCl (whose measured phonon we took from memory), and holes, edges of d or f bands and compounds of Pb, Bi or Po weren't tested."}, "notes": ["Spin–orbit coupling is left out. Where an edge is made of the levels of Au, other than s levels, it can change that carrier's mass severalfold, and the other values change with the mass.", "Masses are in electron masses, at the polar phonons' energy from each band edge, and α is the Fröhlich coupling. The model leaves out short-range forces, which can trap a carrier whatever its α.", "Here k is in the reciprocal vectors of the cell that is given.", "The remaining notes are on the crystal's structure and ground state.", "The gap in r²SCAN+rVV10 is typically 20 to 30% too narrow, by our tests.", "With spin–orbit coupling a gap in r²SCAN+rVV10 is usually too narrow, so it needn't be nearer the real one than the gap without."], "caution": "Some of these results are doubtful; see the notes after them.", "values": {"electron_frohlich_coupling": 1.58, "electron_polaron_binding_meV": 26, "electron_polaron_mass_m_e": 0.61, "hole_frohlich_coupling": 1.66, "hole_polaron_binding_meV": 29, "hole_polaron_mass_m_e": 0.81, "mean_longitudinal_polar_phonon_meV": 17}, "structure": {"origin_choice": 2, "cell": {"a": 6.139, "c": 12.59}, "sites": [["Sr", "4a", 0, 0.75, 0.125], ["Au", "8d", 0, 0, 0.5], ["S", "8e", 0, 0.25, 0.1123]], "relaxed_in": "r²SCAN+rVV10", "starting_structure": "a calculated one, made by putting other elements into a structure from the Materials Project or the Crystallography Open Database and relaxing it with the learned potential PET-OMat"}, "ground_state": {"method": "r²SCAN+rVV10", "program": "dft", "energy_above_hull_meV_per_atom": 6, "magnetic_order": "none"}, "notes_on_the_results": {"notes": ["ε∞ is 6.45 and ε₀ is 12.4, and 1/ε∞ − 1/ε₀, as a mean over directions, is 0.0739. The longitudinal polar modes that screen most lie between 8 and 44 meV. One mean stands for them only roughly.", "Electrons, at the zone-boundary point k = (0, 0, 1): the conductivity mass is 0.45, and α uses ⟨√m⟩² = 0.48, over 2 bands. Summed over the polar modes, α is 1.58, and with a mean phonon of 16 meV the length √(ħ/2mω) is 22.2 Å. The polaron is bound by 26.1 meV, and its mass is 0.61. The bands' mixing, which is left out, would make the polaron heavier. By direction and band, the masses run from about 0.27 to 0.90 or more, so one mass stands for them only roughly.", "Holes, at Γ: the conductivity mass is 0.55, and α uses ⟨√m⟩² = 0.58, over 2 bands. Summed over the polar modes, α is 1.66, and with a mean phonon of 17 meV the length √(ħ/2mω) is 19.6 Å. The polaron is bound by 28.9 meV, and its mass is 0.81. With the band's anisotropy, the coupling is taken to add to the polaron's mass as α = 2.01 would in a round band. The bands' mixing, which is left out, would make the polaron heavier. By direction and band, the masses run from about 0.16 to 2.0 or more, so one mass stands for them only roughly."]}, "run_times": {"this_property": ["r²SCAN+rVV10 finite-difference Γ-point phonons with their ground state (10 atoms, 75 k-points): 31 s on 16 vCPUs (AMD EPYC).", "r²SCAN DFPT permittivity and Born charges with their ground state (10 atoms, 75 k-points, further k-points of its own for the field's response): 30 s on 16 vCPUs (AMD EPYC).", "r²SCAN+rVV10 single point with band energies, 2 runs (10 atoms, 36 k-points, bands at 49 k-points): 15 to 16 s each on 4 vCPUs (AMD EPYC).", "Together these used 18 vCPU-minutes."]}}